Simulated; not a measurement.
{"formula": "CaBi(BF4)F6", "space_group": "P2_1/c", "property": "spin–orbit splittings at the band edges", "method": {"name": "r²SCAN with spin–orbit coupling", "program": "dft", "known_error": "In our tests on 11 semiconductors with no atom heavier than tellurium, r²SCAN's split-off energies were typically 5% under the measured ones (in Carrier and Wei, arXiv:cond-mat/0403409), while its gaps are usually too narrow, and its spin splittings have had only one test against measurement (Sakano et al., arXiv:1205.3005)."}, "notes": ["The bands, and so the gap, were made self-consistent with spin–orbit coupling, with no atom moved.", "The crystal has an inversion, which with time reversal keeps every level twofold, so no band's spins are split.", "Coordinates of k are in the reciprocal axes of the conventional cell.", "The remaining notes are on the crystal's structure and ground state.", "The gap of a halide in r²SCAN is typically 25 to 35% too narrow, by our tests."], "structure": {"cell": {"a": 8.467, "b": 9.575, "c": 8.942, "beta": 92.82}, "sites": [["Ca", "4e", 0.1785, 0.0243, 0.2815], ["Bi", "4e", 0.3318, 0.0616, 0.7364], ["B", "4e", 0.0582, 0.7327, 0.5024], ["F", "4e", 0.0171, 0.1514, 0.1097], ["F", "4e", 0.0565, 0.1954, 0.4195], ["F", "4e", 0.0931, 0.0558, 0.7067], ["F", "4e", 0.1447, 0.6452, 0.6006], ["F", "4e", 0.1597, 0.6705, 0.9399], ["F", "4e", 0.3235, 0.2278, 0.2312], ["F", "4e", 0.3201, 0.0732, 0.9568], ["F", "4e", 0.3393, 0.068, 0.5113], ["F", "4e", 0.3381, 0.6438, 0.2382], ["F", "4e", 0.4295, 0.5686, 0.7497]], "relaxed_in": "r²SCAN", "starting_structure": "a guess, made by putting other elements into another crystal's structure, and relaxing or resizing it with learned potentials"}, "values": {"r²SCAN_gap_without_the_coupling_eV": 3.64, "r²SCAN_gap_with_the_coupling_eV": 3.67, "valence_top_at": "zone-boundary point k = (0.5, 0, 0)", "conduction_bottom_at": "Γ", "valence_spin_splitting_meV": 0, "valence_spin_splitting_coefficient_α_eV_Å": 0, "conduction_spin_splitting_meV": 0, "conduction_spin_splitting_coefficient_α_eV_Å": 0}, "ground_state": {"method": "r²SCAN", "program": "dft", "energy_above_hull_meV_per_atom": 0, "magnetic_order": "none"}, "notes_on_the_results": {"notes": ["Without the coupling, neither edge is a threefold level that lies clear of the other bands, so no split-off energy is given."]}, "run_times": {"this_property": ["r²SCAN+SOC single point with band energies (52 atoms, 16 k-points, with a search for the band edges over many further k-points): 51 s on 16 vCPUs (AMD EPYC)."]}}